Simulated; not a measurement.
{"formula": "Ag2Ga2SeS3", "space_group": "C2", "property": "point defect", "of": {"defect": "Se on S's site", "site": ["S", "4c", 0.249, 0.2322, 0.2919]}, "method": {"name": "HSE06 supercell at one k-point, with the atoms held where r²SCAN left them after a search in PBEsol, and corrected for its size", "program": "VASP 6.6.1, with our DFT code for the band gap and the permittivities, and pydefect 0.10.1 for the correction", "known_error": "This sort of defect wasn't checked systematically, but donors' levels deeper than 0.1 eV were 0.3 eV from measured ones on average, and anion vacancies' 0.5 eV."}, "notes": ["VASP then ran HSE06 on one of the defect's structures and on the perfect cell, with the atoms held. Those are the states that were stable in r²SCAN or might become so, and the hybrid hasn't tested any other charge. The valence-band top is the perfect cell's highest level, moved by r²SCAN's step from its k-point to the true top, and the gap of 2.0 eV is HSE06's by our DFT code.", "An electron that might trap itself beside it wasn't sought. Only the nearest neighbours are listed, so longer bonds may be left out.", "The remaining notes are on the crystal's structure and ground state.", "r²SCAN puts Cu's and Ag's filled d levels too high, so such a compound's gap is typically 0.6 to 1.1 eV too narrow, and can close."], "values": {"host_band_gap_eV": 2.03, "stable_charges": [0], "transition_levels": []}, "structure": {"cell": {"a": 11.988, "b": 5.763, "c": 5.877, "beta": 118.54}, "sites": [["Ag", "4c", 0.135, 0, 0.871], ["Ga", "4c", 0.126, 0.4825, 0.3803], ["Se", "2a", 0, 0.7101, 0], ["S", "2b", 0, 0.2732, 0.5], ["S", "4c", 0.249, 0.2322, 0.2919]], "relaxed_in": "r²SCAN", "starting_structure": "a calculated one from the Materials Project"}, "ground_state": {"method": "r²SCAN", "program": "our DFT code", "energy_above_hull_meV_per_atom": 3, "magnetic_order": "none"}, "notes_on_the_results": {"notes": ["Charges from +2 to −2 were calculated, in a supercell of 48 atoms whose images lie 10.6 Å apart. There, at one mean-value k-point, away from Γ, VASP relaxed 14 defect structures with PBEsol, and then, with r²SCAN, the best at each charge that the defect held. A relaxation stops, often at its first step in the second functional, once it is predicted to gain under 4 meV more in the first or 8 meV in the second, and that gain is counted. One that runs out of steps may have up to 50 meV left. The size correction (after Kumagai and Oba) uses a static permittivity of 9.4 to 9.6 by axis. Of two sites it is on the one that is lowest at a charge of 0, by 0.01 eV in PBEsol. Its other charges were started only there, and on another site its levels may differ.", "The defect is neutral at every Fermi level, with no level found in the gap. No positive state was found to be stable in the gap. No negative state was found to be stable in the gap.", "Counting from the valence-band top, the study from r²SCAN's energies, in the same gap, has no level in the gap.", "At a charge of 0, it has 2 Ga at 2.39 Å and 2 Ag at 2.65 Å, where S had 2 Ga at 2.29 Å and 2 Ag at 2.55 Å."]}, "run_times": {"this_property": ["Our DFT code, r²SCAN single point (8 atoms, 60 k-points): 12 s on 4 vCPUs (AMD EPYC).", "Our DFT code, HSE06 single point with band energies (8 atoms, 100 k-points, bands at 3 k-points): 99 s on 16 vCPUs (AMD EPYC).", "Our DFT code, r²SCAN single point with band energies (8 atoms, 5×5×5 k-mesh, bands at 4 k-points): 16 s on 4 vCPUs (AMD EPYC).", "Our DFT code, r²SCAN DFPT Γ-point phonons, permittivity and Born charges with their ground state (8 atoms, 128 k-points, 726-point k-mesh for the density and further k-points of its own for the field's response): 2.3 min on 16 vCPUs (AMD EPYC).", "pydefect, finite-size charge corrections, 12 runs: 3 to 4 s each on 4 vCPUs (AMD EPYC), summing to 37 s.", "Its runs, timed or not, include those on the perfect crystal, and the semilocal search for the defect's structures."]}}